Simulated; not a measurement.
{"reaction": "[Ru(H₂O)₆]³⁺ + C₉H₆NO⁻ ⇌ [Ru(C₉H₆NO)(H₂O)₄]²⁺ + 2 H₂O", "what": "Binding of C₉H₆NO⁻, to give Ru(III) with 1 × 8-hydroxyquinolinate, at a net charge of +2", "ligand": {"name": "8-hydroxyquinolinate", "as_a_neutral_molecule": "C₉H₇NO", "SMILES_without_its_movable_protons,_and_with_its_donors_numbered": "[O-:1]c1cccc2ccc[n:2]c12"}, "about": "An equilibrium in water at 25 °C and infinite dilution, of the sort that decides what wet etches, cleans and polishes dissolve and keep in solution. A complex here has one central atom, and is given in its lowest form found, with whatever number of bound waters that has. Ions and ligands are crossed to fill series, so many of these species would really precipitate, polymerise or react further, or form too slowly to be seen, and none of that is considered.", "series": ["Binding of C₉H₆NO⁻, to give M(III) with 1 × 8-hydroxyquinolinate, at a net charge of +2", "Binding of L, with a charge of −1, to give Ru(III) with 1 × L, at a net charge of +2", "Binding of C₉H₆NO⁻, to give Ru(III) with n × 8-hydroxyquinolinate, at a net charge of +3 − n"], "method": {"solvent": "There are two models of the water, both inside a continuum. The fuller one gives each solute 12 explicit outer waters, beyond any that are bound to its centre. The other has no outer waters. The continuum has no hydrogen bonds, and hydrates small or highly charged ions too weakly, so without outer waters a reaction that neutralises charge is often too favourable by many powers of ten.", "structures": "The learned potential OrbMol-v2, with a cheap continuum and corrections from DFT, searched the number of bound waters, the donors, the protons' places, the shape and the conformation. The lowest forms were then relaxed in B3LYP-D4 by PySCF, in C-PCM water with SMD's radii, with def2-SVP on H to F, def2-TZVP on heavier atoms (less the main groups' f functions), and diffuse functions on N, chalcogens and halogens. They were ranked by their free energy in ωB97M-V, the main method, less 8 kJ/mol for each bound water, which is our estimate of its gain from outer waters. The lowest was given outer waters, as were any close second and any likely form with one or two more bound waters, which may last only among outer ones. The lowest of those was then taken, by that method and the potential's vibrations, or by DFT's own where those were in doubt. It's used in every method. The model with no outer waters uses the form from which that cluster was begun, which needn't be its own lowest. Except under its clusters, a species is described below as it is with no outer waters.", "outer_waters": "The learned potential searched about 250 arrangements of the outer waters on that form, and B3LYP-D4 relaxed the whole of the likeliest cluster in which the solute keeps its protons and ligands. Its vibrations are from one-sided differences of DFT's forces, less the potential's estimate of their anharmonic error. A solute X has the chemical potential of X(H₂O)₁₂, less that of (H₂O)₁₂ at a twelfth of the liquid's concentration. One minimum so stands for the liquid's many arrangements. Bound waters may come off as it relaxes, which leaves more than 12 outer ones, and those further ones are subtracted at water's own chemical potential. The solute's conformation isn't searched again among the waters, so it may keep an inner hydrogen bond that they would really open. A free ligand, or an ion with only water's ligands, usually has the mean of two or three independent searches. Any CCSD(T) value with outer waters is ωB97M-V's, plus what CCSD(T) changes in the reaction without them, in which each proton is for this counted as H₃O⁺ less H₂O. There is none if a species has another form among the waters.", "free_energies": "All methods share the terms for nuclear motion: a rigid rotor with B3LYP-D4's unscaled harmonic vibrations, from differences of its forces, with Grimme's free-rotor entropy for modes under about 100 cm⁻¹. Small imaginary wavenumbers, which waters' nearly free turns often give, count as real. The terms include the spin's multiplicity and the symmetry number, which for a complex and its clusters is that of its donors on the nearest ideal polyhedron, halved if it's chiral and its ligand isn't. A linear complex has the whole molecule's, if that is larger. Other forms, conformers and orbital degeneracy aren't counted. Solutes are at 1 mol/L, and water is the pure liquid.", "energies": "Final energies are single points by PySCF, in the def2-TZVPD basis with density fitting, in SMD's continuum of water at 25 °C, with SMD18's radii for Br and I and at least 2 Å for each metal. Elements past Kr have def2's scalar-relativistic core potentials, and there is no other relativity, no spin–orbit coupling and no counterpoise correction. The second continuum is C-PCM, with 1.2 times the van der Waals radii (1.32 Å for H, and at least 2.4 Å for metals) and no surface tensions. The values in a vacuum are on the same structures. There most ions with two or more negative charges don't bind their last electrons, which only the basis holds in. Open shells are unrestricted. Several fillings of the centre's open shell were tried where its levels lie close.", "water": "With outer waters, a water molecule's chemical potential is the step from (H₂O)₁₂ to (H₂O)₁₃, by the means of about 16 searches of each. Without them, it's that of one molecule in the continuum, at 55.34 mol/L.", "properties": "Charges, spins and Wiberg's bond orders are of ωB97M-V's orbitals in SMD, in intrinsic atomic orbitals that are built on the free atoms' Hartree–Fock orbitals. The frontier levels are that calculation's too, where the lowest empty one is often a diffuse state, and the dipole is about the centre of mass.", "tests": "Of 464 species that were searched again with twice the starts, 13 came out over 14 kJ/mol lower with outer waters, which is 2.5 powers of ten in a constant, and 13 as much higher. The largest fall was 25 kJ/mol. Of 925 searches of outer waters on ions that had several, 1 ended over 25 kJ/mol above their middle one, or the lower of two. Such a stray is left out, but wouldn't be noticed in a complex with a ligand, which nearly always has only one. In 189 reactions with no outer waters, ωB97M-V/def2-QZVPPD was 2.9 kJ/mol from the main method on average (4.2% of their free energies' mean size). In 189 reactions with no outer waters, ωB97M-V by Psi4 was 0.9 kJ/mol from the main method on average (1.3% of their free energies' mean size).", "runs": "The runs below include those on rival forms, whose warnings needn't apply to the forms that are used."}, "results": [{"model": "with 12 outer waters", "equation": "[Ru(H₂O)₆]³⁺ + C₉H₆NO⁻ ⇌ [Ru(C₉H₆NO)(H₂O)₄]²⁺ + 2 H₂O", "known_error": "Against 553 binding constants that were measured, or follow from measured constants, ωB97M-V's values with 12 outer waters were 2.5 powers of ten off on average (50% of their mean size), with a mean error of +1.8. The other methods' average misses were: PBE0-D3(BJ) 3.3, r²SCAN-D4 2.9, CCSD(T) 2.5 (on 131). Between like-charged cases that differ only in the ion or the ligand, the 2741 changes were off by 67% of their measured mean size, and 92% of the 1754 of a power of ten or more had the right sign. Within one oxidation state, the 2708 changes were off by 67% of their measured mean size, and 92% of the 1736 of a power of ten or more had the right sign. The check of ωB97M-V, whose marks were 2 powers of ten, 50% and 85%, was missed. For the 172 with a ligand that we class, like this one, as binding by two donors, the mean error was +2.3, with a standard deviation of 1.8. For the 51 with this case's charges, the mean error was +0.3, with a standard deviation of 2.1. For the 4 with this ligand, the mean error was +1.2. Too few have this ion to give an error for those.", "scatter": "Independent searches of one solute's outer waters scatter by about 6 kJ/mol, which here is a standard deviation of about 1.3 in the value.", "log₁₀ K of binding": {"ωB97M-V": 19.7, "PBE0-D3(BJ)": 21.3, "r²SCAN-D4": 21.3}, "agreement": "The 3 methods agree in sign, and span 1.6, or 8% of ωB97M-V's value. They share the structures and the model of the water, whose errors aren't in that spread."}, {"model": "with no outer waters", "equation": "[Ru(H₂O)₆]³⁺ + C₉H₆NO⁻ ⇌ [Ru(C₉H₆NO)(H₂O)₄]²⁺ + 2 H₂O", "known_error": "Against 553 binding constants that were measured, or follow from measured constants, ωB97M-V's values with no outer waters were 9.3 powers of ten off on average (185% of their mean size), with a mean error of +9.3. The other methods' average misses were: PBE0-D3(BJ) 10.0, r²SCAN-D4 10.1, LC-ωPBE-D3(BJ) 10.4, CCSD(T) 9.1 (on 188). Between like-charged cases that differ only in the ion or the ligand, the 2741 changes were off by 121% of their measured mean size, and 93% of the 1754 of a power of ten or more had the right sign. Within one oxidation state, the 2708 changes were off by 120% of their measured mean size, and 93% of the 1736 of a power of ten or more had the right sign. The check of ωB97M-V, whose marks were 2 powers of ten, 50% and 85%, was missed. For the 172 with a ligand that we class, like this one, as binding by two donors, the mean error was +9.8, with a standard deviation of 4.6. For the 51 with this case's charges, the mean error was +10.5, with a standard deviation of 5.4. For the 4 with this ligand, the mean error was +11.1. Too few have this ion to give an error for those.", "log₁₀ K of binding": {"ωB97M-V": 35.8, "PBE0-D3(BJ)": 38.0, "r²SCAN-D4": 39.1, "LC-ωPBE-D3(BJ)": 37.4}, "agreement": "The 4 methods agree in sign, and span 3.3, or 9% of ωB97M-V's value. They share the structures and the model of the water, whose errors aren't in that spread.", "in_another_continuum": {"ωB97M-V in C-PCM": 46.5}}], "free_energy's_parts_kJ_per_mol": {"ωB97M-V energy in a vacuum": -1519.3, "ωB97M-V SMD solvation": 1329.7, "B3LYP-D4 nuclear motion, with spin and symmetry": -14.9, "total with no outer waters": -204.5, "ωB97M-V change to the model with outer waters": 92.1, "total with 12 outer waters": -112.4}, "species": [{"species": "[Ru(H₂O)₆]³⁺", "spin": "doublet", "spins_tried": ["doublet"], "ωB97M-V_⟨S²⟩": 0.752, "coordination_number": 6, "shape": "octahedral", "bonds_to_the_centre": [{"donor": "H₂O", "B3LYP-D4_lengths_Å": [2.025, 2.026, 2.033, 2.034, 2.084, 2.084], "ωB97M-V_bond_orders": [0.41, 0.41, 0.41, 0.41, 0.35, 0.35]}], "ωB97M-V_charges_e": {"Ru": 1.47, "H₂O, on average": 0.26}, "ωB97M-V_spin_on_the_centre": 0.92, "most_positive_proton": {"on": "O", "ωB97M-V_charge_e": 0.459, "B3LYP-D4_bond_length_Å": 0.975}, "ωB97M-V_levels_eV": {"highest filled": -10.667, "lowest empty": -1.834}, "ωB97M-V_dipole_D": 0.03, "ωB97M-V_SMD_solvation_energy_kJ_per_mol": -1990.6, "B3LYP-D4_zero_point_energy_kJ_per_mol": 409.2, "symmetry_number": 24, "searched": {"relaxations by the learned potential": 396, "constitutions ranked by DFT": 6, "forms that DFT began to relax": 10}, "its_clusters_with_outer_waters": [{"hydrogen_bonds_given_to_the_outer_waters": 12, "hydrogen_bonds_taken_from_them": 2, "ωB97M-V_charge_on_them_e": 0.99, "B3LYP-D4_bonds_to_the_centre_Å": {"H₂O": [2.018, 2.02, 2.039, 2.05, 2.105, 2.11]}, "ωB97M-V_chemical_potential_less_that_with_no_outer_waters_kJ_per_mol": -108.7}, {"hydrogen_bonds_given_to_the_outer_waters": 12, "hydrogen_bonds_taken_from_them": 2, "ωB97M-V_charge_on_them_e": 0.98, "B3LYP-D4_bonds_to_the_centre_Å": {"H₂O": [2.026, 2.027, 2.041, 2.057, 2.096, 2.103]}, "ωB97M-V_chemical_potential_less_that_with_no_outer_waters_kJ_per_mol": -104.3}, {"hydrogen_bonds_given_to_the_outer_waters": 12, "hydrogen_bonds_taken_from_them": 2, "ωB97M-V_charge_on_them_e": 1.02, "B3LYP-D4_bonds_to_the_centre_Å": {"H₂O": [2.021, 2.027, 2.031, 2.058, 2.094, 2.121]}, "ωB97M-V_chemical_potential_less_that_with_no_outer_waters_kJ_per_mol": -104.6}]}, {"species": "C₉H₆NO⁻", "spin": "singlet", "ωB97M-V_most_negative_donor's_charge_e": -0.83, "ωB97M-V_levels_eV": {"highest filled": -7.036, "lowest empty": 0.799}, "ωB97M-V_dipole_D": 12.51, "ωB97M-V_SMD_solvation_energy_kJ_per_mol": -272.2, "B3LYP-D4_zero_point_energy_kJ_per_mol": 333.5, "symmetry_number": 1, "searched": {"relaxations by the learned potential": 132, "constitutions ranked by DFT": 1, "forms that DFT began to relax": 2}, "its_clusters_with_outer_waters": [{"hydrogen_bonds_given_to_the_outer_waters": 0, "hydrogen_bonds_taken_from_them": 4, "ωB97M-V_charge_on_them_e": -0.4, "ωB97M-V_chemical_potential_less_that_with_no_outer_waters_kJ_per_mol": -20.0}, {"hydrogen_bonds_given_to_the_outer_waters": 0, "hydrogen_bonds_taken_from_them": 4, "ωB97M-V_charge_on_them_e": -0.38, "ωB97M-V_chemical_potential_less_that_with_no_outer_waters_kJ_per_mol": -22.4}, {"hydrogen_bonds_given_to_the_outer_waters": 0, "hydrogen_bonds_taken_from_them": 4, "ωB97M-V_charge_on_them_e": -0.4, "ωB97M-V_chemical_potential_less_that_with_no_outer_waters_kJ_per_mol": -19.9}]}, {"species": "[Ru(C₉H₆NO)(H₂O)₄]²⁺", "spin": "doublet", "spins_tried": ["doublet"], "ωB97M-V_⟨S²⟩": 0.755, "coordination_number": 6, "shape": "octahedral", "opposite_each_other": ["H₂O and H₂O", "H₂O and phenolic O of C₉H₆NO", "H₂O and ring N of C₉H₆NO"], "bonds_to_the_centre": [{"donor": "phenolic O of C₉H₆NO", "B3LYP-D4_lengths_Å": [1.943], "ωB97M-V_bond_orders": [0.68]}, {"donor": "ring N of C₉H₆NO", "B3LYP-D4_lengths_Å": [2.035], "ωB97M-V_bond_orders": [0.49]}, {"donor": "H₂O", "B3LYP-D4_lengths_Å": [2.061, 2.064, 2.106, 2.151], "ωB97M-V_bond_orders": [0.37, 0.37, 0.3, 0.26]}], "ωB97M-V_charges_e": {"Ru": 1.32, "C₉H₆NO": -0.18, "H₂O, on average": 0.22}, "ωB97M-V_spin_on_the_centre": 0.85, "most_positive_proton": {"on": "O", "ωB97M-V_charge_e": 0.453, "B3LYP-D4_bond_length_Å": 0.973}, "ωB97M-V_levels_eV": {"highest filled": -8.271, "lowest empty": -1.327}, "ωB97M-V_dipole_D": 19.67, "ωB97M-V_SMD_solvation_energy_kJ_per_mol": -871.5, "B3LYP-D4_zero_point_energy_kJ_per_mol": 617.8, "symmetry_number": 1, "searched": {"relaxations by the learned potential": 112, "constitutions ranked by DFT": 12, "forms that DFT began to relax": 7}, "B3LYP-D4_harmonic_wavenumbers_cm⁻¹": "60 84 125 151 157 166 170 181 181 192 204 213 216 242 287 290 307 323 388 393 417 428 442 473 489 494 514 531 544 550 595 606 616 655 688 741 767 776 779 803 815 818 867 875 926 943 980 1018 1028 1062 1091 1121 1144 1180 1244 1258 1290 1369 1413 1444 1446 1498 1540 1599 1605 1607 1628 1635 1654 1664 3192 3202 3205 3210 3221 3234 3703 3706 3728 3730 3779 3781 3801 3803", "B3LYP-D4_atoms_Å": "Ru 0.000 0.000 0.000; O -1.642 0.371 -0.969; C -2.008 -0.600 -1.818; C -3.153 -0.557 -2.601; C -3.443 -1.634 -3.473; C -2.616 -2.739 -3.572; C -1.435 -2.811 -2.782; C -0.507 -3.885 -2.796; C 0.608 -3.835 -1.982; C 0.818 -2.720 -1.142; N -0.038 -1.706 -1.109; C -1.150 -1.731 -1.910; H -3.817 0.307 -2.539; H -4.349 -1.583 -4.083; H -2.852 -3.562 -4.250; H -0.684 -4.741 -3.451; H 1.339 -4.644 -1.971; H 1.692 -2.659 -0.492; O -0.187 1.849 1.082; O -1.054 -0.963 1.486; O 1.103 0.946 -1.466; O 1.791 -0.350 1.051; H 0.267 1.873 1.942; H 0.139 2.627 0.598; H -1.016 -0.560 2.372; H -0.875 -1.913 1.600; H 1.745 0.394 -1.946; H 1.577 1.748 -1.185; H 1.990 -1.261 1.325; H 1.950 0.213 1.828", "its_clusters_with_outer_waters": [{"hydrogen_bonds_given_to_the_outer_waters": 8, "hydrogen_bonds_taken_from_them": 3, "ωB97M-V_charge_on_them_e": 0.53, "B3LYP-D4_bonds_to_the_centre_Å": {"phenolic O of C₉H₆NO": [1.964], "ring N of C₉H₆NO": [2.039], "H₂O": [2.036, 2.079, 2.1, 2.165]}, "ωB97M-V_chemical_potential_less_that_with_no_outer_waters_kJ_per_mol": -52.6}], "the_first_cluster's_B3LYP-D4_atoms_Å": "Ru 0.000 0.000 0.000; O -1.547 0.562 -1.072; C -1.879 -0.298 -2.047; C -2.951 -0.119 -2.909; C -3.208 -1.083 -3.915; C -2.414 -2.204 -4.072; C -1.306 -2.411 -3.206; C -0.409 -3.509 -3.283; C 0.646 -3.590 -2.397; C 0.815 -2.592 -1.413; N -0.017 -1.566 -1.306; C -1.059 -1.451 -2.191; H -3.584 0.764 -2.807; H -4.057 -0.924 -4.584; H -2.618 -2.935 -4.857; H -0.560 -4.274 -4.048; H 1.359 -4.414 -2.434; H 1.639 -2.636 -0.707; O -0.126 1.773 1.237; O -1.205 -1.039 1.270; O 1.265 1.006 -1.308; O 1.634 -0.565 1.193; H 0.395 1.645 2.072; H 0.284 2.535 0.748; H -1.337 -0.653 2.188; H -0.955 -2.008 1.367; H 2.181 0.627 -1.296; H 1.323 1.976 -1.100; H 1.804 -1.535 1.366; H 1.585 -0.124 2.086; O 4.149 -3.045 -0.313; H 4.072 -2.094 -0.552; H 5.076 -3.169 -0.059; O -1.332 4.541 -1.467; H -2.022 3.943 -1.074; H -1.565 5.434 -1.170; O 0.933 3.524 -0.471; H 1.591 4.205 -0.267; H 0.141 3.988 -0.864; O -0.454 -3.559 1.428; H 0.527 -3.518 1.509; H -0.757 -4.034 2.217; O 3.598 -0.287 -0.740; H 3.148 -0.289 0.133; H 4.382 0.273 -0.629; O -3.106 2.726 -0.476; H -2.585 1.924 -0.722; H -3.102 2.708 0.503; O 2.278 -3.111 1.658; H 3.023 -3.200 1.007; H 2.670 -3.227 2.537; O -1.564 0.053 3.645; H -2.083 0.851 3.399; H -2.106 -0.458 4.295; O -3.054 -1.382 5.443; H -3.292 -2.264 5.116; H -2.594 -1.549 6.281; O -2.580 2.328 2.333; H -2.550 3.152 2.842; H -1.681 2.235 1.935; O 1.069 0.784 3.400; H 0.197 0.478 3.740; H 1.579 1.171 4.152; O 2.561 1.868 5.416; H 2.563 1.337 6.228; H 2.256 2.744 5.699"}], "run_times": ["a search by a learned potential (OrbMol-v2, with a cheap continuum), with single points by B3LYP-D4 in C-PCM water in PySCF, 4 runs (3 to 19 atoms): 18 to 195 s each on 8 vCPUs (AMD EPYC).", "relaxation of the likeliest forms by B3LYP-D4 in C-PCM water, in PySCF, 3 runs (17 to 19 atoms): 82 to 863 s each on 8 vCPUs (AMD EPYC).", "a search by a learned potential (OrbMol-v2, with a cheap continuum), with single points and forces by B3LYP-D4 in C-PCM water in PySCF, 2 runs (19 to 33 atoms): 160 to 4,226 s each on 8 vCPUs (AMD EPYC, Intel Xeon).", "relaxation of the likeliest forms by B3LYP-D4 in C-PCM water, in PySCF (3 atoms): 17 s on 4 vCPUs (AMD EPYC).", "vibrations by B3LYP-D4 in C-PCM water, in PySCF (3 atoms): 5 s on 4 vCPUs (AMD EPYC).", "def2-TZVPD single points in PySCF, in four functionals in SMD water, and in ωB97M-V also in C-PCM and a vacuum, 6 runs (3 to 19 atoms): 11 to 653 s each on 4 vCPUs (AMD EPYC, Intel Xeon).", "vibrations by B3LYP-D4 in C-PCM water, in PySCF, 2 runs (17 to 19 atoms): 358 to 388 s each on 16 vCPUs (AMD EPYC).", "a search of outer waters by a learned potential (OrbMol-v2, with a cheap continuum), 7 runs (53 to 66 atoms): 682 to 2,121 s each on 32 vCPUs (AMD EPYC, Intel Xeon).", "relaxation with outer waters by B3LYP-D4 in C-PCM water, in PySCF, 6 runs (53 to 55 atoms): 499 to 1,447 s each on 16 vCPUs (AMD EPYC, Intel Xeon).", "vibrations with outer waters by B3LYP-D4 in C-PCM water, in PySCF, 21 runs (53 to 66 atoms): 1,477 to 3,902 s each on 32 vCPUs (AMD EPYC, Intel Xeon).", "def2-TZVPD single points in PySCF, in three functionals in SMD water, 3 runs (55 atoms): 1,145 to 2,246 s each on 16 vCPUs (AMD EPYC).", "def2-TZVPD single points in PySCF, in three functionals in SMD water, 4 runs (53 to 66 atoms): 649 to 2,262 s each on 32 vCPUs (AMD EPYC).", "relaxation of the likeliest forms by B3LYP-D4 in C-PCM water, in PySCF (33 atoms): 2,688 s on 16 vCPUs (AMD EPYC).", "def2-TZVPD single points in PySCF, in four functionals in SMD water, and in ωB97M-V also in C-PCM and a vacuum, 3 runs (30 atoms): 1,573 to 1,799 s each on 8 vCPUs (AMD EPYC, Intel Xeon).", "vibrations by B3LYP-D4 in C-PCM water, in PySCF (30 atoms): 926 s on 32 vCPUs (AMD EPYC).", "relaxation with outer waters by B3LYP-D4 in C-PCM water, in PySCF (66 atoms): 2,205 s on 32 vCPUs (Intel Xeon)."]}